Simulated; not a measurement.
{"formula": "Li2NbOF5", "space_group": "C2", "property": "band gap", "method": {"name": "HSE06, without phonons or spin–orbit coupling, but for the values that name the coupling", "program": "dft"}, "structure": {"cell": {"a": 9.212, "b": 6.647, "c": 5.657, "beta": 125.65}, "sites": [["Li", "4c", 0.1741, 0, 0.1986], ["Nb", "2a", 0, 0.5171, 0], ["O", "2a", 0, 0.7811, 0], ["F", "2a", 0, 0.1972, 0], ["F", "4c", 0.1578, 0.4823, 0.8802], ["F", "4c", 0.2045, 0.4803, 0.4015]], "relaxed_in": "r²SCAN", "starting_structure": "a calculated one from the Alexandria database"}, "values": {"band_gap_eV": 6.57, "gap_type": "direct", "valence_top_at": "Γ", "conduction_bottom_at": "Γ", "least_direct_gap_eV": 6.57, "band_gap_with_spin_orbit_eV": 6.56}, "ground_state": {"method": "r²SCAN", "program": "dft", "energy_above_hull_meV_per_atom": 23, "band_gap_eV": 5.26, "magnetic_order": "none"}, "notes_on_the_results": {"notes": ["The gap with spin–orbit coupling is HSE06's, less the 0.01 eV that the coupling takes from the gap in r²SCAN on this structure.", "The remaining notes are on the crystal's structure and ground state.", "The crystal's relaxation began in space group P1 with 9 atoms in the primitive cell, and ended within 0.03 Å of the higher symmetry of space group C2.", "Another structure of this formula, one from the Materials Project in space group Cm, lies 17 meV per atom below the crystal."], "on_the_method": {"known_error": "In our tests on 35 oxides of early transition metals to which it gave over 4 eV, HSE06's gap was always wider than the measured one, mostly an edge of absorption, by 1.0 eV on average."}}, "run_times": {"this_property": ["HSE06 single point with band energies (9 atoms, 48 k-points, bands at 4 k-points): 19 s on 16 vCPUs (Intel Xeon).", "r²SCAN+SOC single point with band energies (9 atoms, 4×4×4 k-mesh, with a search for the band edges over many further k-points): 29 s on 16 vCPUs (Intel Xeon).", "Together these used 13 vCPU-minutes.", "Of these, the runs added for a study of the band edges with spin–orbit coupling (methods run: r²SCAN+SOC) used 7.7 vCPU-minutes.", "A calculation may also rest on runs that weren't added for it."]}}